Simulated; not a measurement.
{"formula": "MoSeS", "space_group": "P-6m2", "property": "vacancy", "of": {"defect": "Mo vacancy", "site": ["Mo", "1d", "1/3", "2/3", 0.5], "charge": 0}, "method": {"name": "r²SCAN+rVV10 supercell, relaxed in a fixed cell", "program": "dft", "known_error": "In 25 pure metals the vacancy's energy was 0.3 eV from the measured one on average and up to 1.1 eV off, and five vacancies other than O's in compounds with a gap were 0.2 to 1.1 eV too low; no alloy or metallic compound was checked, and of magnetic compounds only two oxides, whose O vacancies were 0.3 and 0.9 eV too high."}, "notes": ["It is in a supercell of 72 atoms that repeats every 11.2 Å.", "In the compound the chemical potential of Mo is at most its element's, and wherever it is lower, the vacancy costs less by as much.", "Only the neutral defect was calculated, though in a crystal with a gap a charged one may cost less.", "An element's sites are numbered in the order in which the structure lists them."], "caution": "The crystal's structure or ground state is in some doubt; see the notes after the results.", "values": {"formation_energy_with_its_atom_put_in_its_element_eV": 6.12, "the_same_with_no_atom_moved_eV": 6.29, "element_as": "bcc Mo (space group Im-3m)", "change_of_net_moment_muB": 4.0}, "structure": {"cell": {"a": 3.237, "c": 12.766}, "sites": [["Mo", "1a", 0, 0, 0], ["Mo", "1d", "1/3", "2/3", 0.5], ["Se", "2g", 0, 0, 0.3683], ["S", "2h", "1/3", "2/3", 0.1204]], "relaxed_in": "r²SCAN+rVV10", "starting_structure": "a calculated one from the Alexandria database"}, "ground_state": {"method": "r²SCAN+rVV10", "program": "dft", "energy_above_hull_meV_per_atom": 13, "magnetic_order": "none"}, "notes_on_the_results": {"notes": ["Of the sites that DFT relaxed, the cheapest is Mo2.", "Relaxing moves the nearest atoms: 6 Se by 0.09 Å inwards on average.", "The crystal's gap in r²SCAN+rVV10 is 0.65 eV, and the vacancy leaves 2.0 empty states in it, about 0.4 eV above the valence band. Its filled levels lie up to about 0.1 eV above the valence band.", "A learned potential (PET-OMat) gave DFT its first guess, and found no other low minimum by pushing the atoms around this vacancy. Five further starting structures for DFT, on one of the sites, had a new bond or two between the vacancy's anions. One of those gave the lowest form, though those anions moved apart again. Such a starting structure might lower another site too. Also relaxed: Mo2 from its first guess, 0.05 eV higher (its largest move is Se's 0.10 Å and its highest filled level lies about 0.2 eV above the valence band); Mo2 from a starting structure with bonded anions, 0.08 eV higher (its largest move is Se's 0.28 Å and its highest filled level lies about 0.2 eV above the valence band); Mo2 from a starting structure with bonded anions, 0.09 eV higher (its largest move is Se's 0.37 Å and its highest filled level lies about 0.3 eV above the valence band). A further site was relaxed only with that potential, which puts Mo1 higher, though it can misrank them.", "The remaining notes are on the crystal's structure and ground state.", "At its size, the gap in r²SCAN+rVV10 is typically 20 to 40% too narrow, by our tests, and can be under half the real one."]}, "run_times": {"this_property": ["The learned potential PET-OMat, relaxations of a supercell with a vacancy (71 atoms, 2 defect positions): 36 s on 16 vCPUs (AMD EPYC).", "r²SCAN+rVV10 relaxation in a fixed cell, 9 runs (2×2×2 k-mesh): from 40 s (71 atoms, 5 steps) to 4.2 min (71 atoms, spin-polarised, 7 steps) on 16 vCPUs (AMD EPYC), summing to 16 min.", "r²SCAN+rVV10 single point, 23 runs (71 atoms): from 42 s (2×2×2 k-mesh, spin-polarised) to 3.6 min (48 k-points, spin-polarised) on 16 vCPUs (AMD EPYC), summing to 37 min.", "r²SCAN+rVV10 single point, 2 runs (6 atoms): 7 s (96 k-points) and 10 s (576 k-points) on 4 vCPUs (AMD EPYC).", "Together these used 14 vCPU-hours.", "Its runs, timed or not, include those on the perfect crystal, but not any shared ones behind its element's energy."]}}